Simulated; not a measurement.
{"formula": "Gd5Si3", "space_group": "P6_3/mcm", "property": "relaxed structure and ground state", "method": {"name": "B3LYP", "program": "dft", "in_general": "The crystal is relaxed with density functional theory in a plane-wave PAW code, using B3LYP, a hybrid functional that was fitted to molecules, with a fifth of exact exchange, with spin. DFT starts from a learned potential's guess (PET-MAD or PET-OMat) where that lies near the starting structure, and from the starting structure too where the guess goes far. A few collinear magnetic orders are tried wherever a moment survives, and the relaxation keeps the starting symmetry unless such an order lowers it. All this is at 0 K, for perfectly ordered crystals, without zero-point energy, spin–orbit coupling, a Hubbard U or long-range dispersion forces. Here r²SCAN relaxes each crystal first and searches its magnetic orders. B3LYP then relaxes it again on a coarser k-mesh, and its energy is corrected to the usual mesh by the change that r²SCAN shows between the two. In HSE06, where we tested it, that leaves an error of about 2 meV per atom in an insulator, and up to 20 in a metal. Where both functionals give a crystal no moments and a gap of over 0.15 eV, and r²SCAN shows that the coarser mesh displaces its structure, that is corrected in the same way."}, "notes": ["B3LYP began from r²SCAN's result, and ran on a coarser k-mesh. Its energy is corrected to the usual mesh by the change that r²SCAN shows between the two, which in a metal leaves it uncertain by 5 to 20 meV per atom."], "structure": {"cell": {"a": 8.676, "c": 6.488}, "sites": [["Gd", "4d", "1/3", "2/3", 0], ["Gd", "6g", 0.2601, 0, 0.25], ["Si", "6g", 0.6183, 0, 0.25]], "relaxed_in": "B3LYP", "starting_structure": "a measured one from the Crystallography Open Database", "before_relaxation": {"space_group": "P6_3/mcm", "cell": {"a": 8.513, "c": 6.421}, "sites": [["Gd", "4d", "1/3", "2/3", 0], ["Gd", "6g", 0.2424, 0, 0.25], ["Si", "6g", 0.6044, 0, 0.25]]}}, "values": {"volume_Å3_per_atom": 26.43, "density_g_per_cm3": 6.84, "formation_energy_eV_per_atom": -0.658, "band_gap_eV": 0.0, "magnetic_order": "ferromagnetic", "net_spin_moment_μB_per_formula_unit": 37.87, "largest_atomic_spin_moment_μB": 7.31}, "measured": ["Measured at an unlisted temperature: a = 8.513 Å and c = 6.421 Å (Journal of Solid State Chemistry 177, 415, 2004; COD 1533596). The relaxed volume is 5.0% larger. In the measured cell, the relaxed fractional coordinates put every atom within 0.16 Å of its measured place."], "notes_on_the_results": {"notes": ["Relaxed Gd₅Si₃: space group P6_3/mcm, 16 atoms in the primitive cell, 26.43 Å³ per atom, 6.84 g/cm³", "Neighbours: Gd1 has 6 Si at 3.16 Å and 8 Gd (2 at 3.24 and 6 at 3.64 Å). Gd2 has 5 Si (2 at 2.93, 1 at 3.11 and 2 at 3.41 Å) and 4 Gd at 3.64 Å. Si has 9 Gd at 2.93 to 3.41 Å. The shortest Si–Si distance is 3.84 Å.", "Formation energy: −0.658 eV per atom, from ferromagnetic hcp Gd (space group P6_3/mmc) and Si (space group Fd-3m).", "Magnetism: undecided, since B3LYP can't rank its best parallel and opposed orders. The results here are for the one that is ferromagnetic, with a net moment of 37.87 μB per formula unit (μ₀M = 2.087 T). The moments within atomic spheres, whose radii are about 0.4 of each atom's shortest bond and so grow with it, are Gd1 7.31, Gd2 7.23, Si −0.12 μB. r²SCAN searched the magnetic orders from ten collinear starts, and its best with opposed spins was then relaxed in B3LYP too. In B3LYP that lies 11.5 meV per Gd above parallel spins, give or take 32 on these k-meshes, which is too little to rank them. In r²SCAN itself, the best order with opposed spins lies 34 meV per Gd above parallel spins.", "r²SCAN had relaxed the crystal to 25.56 Å³ per atom.", "Band gap (B3LYP): none, so it is a metal."]}, "run_times": {"this_calculation": ["r²SCAN single point, 5 runs (spin-polarised): from 12 s (16 atoms, 16 k-points) to 62 s (32 atoms, 2×2×2 k-mesh) on 4 vCPUs, summing to 2.3 min.", "r²SCAN single point, 12 runs (spin-polarised): from 16 s (16 atoms, 96 k-points, light settings) to 2.5 min (32 atoms, 144 k-points) on 16 vCPUs, summing to 8.9 min.", "r²SCAN relaxation, 2 runs (spin-polarised, 6 steps): 38 s (16 atoms, 150 k-points) and 77 s (32 atoms, 75 k-points) on 16 vCPUs.", "B3LYP single point, 2 runs (16 atoms, 16 k-points, spin-polarised): 3.1 to 3.8 min each on 16 vCPUs (Intel Xeon).", "B3LYP single point, 2 runs (32 atoms, 2×2×2 k-mesh, spin-polarised): 6.9 to 12 min each on 32 vCPUs (AMD EPYC).", "PBEsol+U single point, 4 runs (spin-polarised): from 9 s (16 atoms, 12 k-points) to 18 s (32 atoms, 3 k-points) on 4 vCPUs (AMD EPYC), summing to 53 s.", "PBEsol+U search for the lowest filling of the orbitals, 2 runs (spin-polarised, light settings): 15 s (16 atoms, 12 k-points) and 33 s (32 atoms, 3 k-points) on 4 vCPUs (AMD EPYC).", "B3LYP relaxation (16 atoms, 16 k-points, spin-polarised, 6 steps): 10 min on 16 vCPUs (AMD EPYC).", "B3LYP relaxation (32 atoms, 2×2×2 k-mesh, spin-polarised, 8 steps): 34 min on 32 vCPUs (AMD EPYC).", "Together these used 36 vCPU-hours."]}}